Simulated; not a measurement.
{"formula": "Sb8Se9S3", "space_group": "P-1", "property": "band gap", "method": {"name": "HSE06, without phonons or spin–orbit coupling, but for the values that name the coupling", "program": "dft", "known_error": "In our tests on 150 semiconductors to which it gave 1 to 4 eV, HSE06 missed the measured gap by 0.3 eV on average, and was up to about 1 eV too narrow in ionic ones."}, "notes": ["HSE06's band edges were sought on its k-mesh, at points where the ground state's bands lie at or near their edges, and where its own levels pointed to a narrower gap. So a place that symmetry doesn't fix is usually taken from those bands, and is only rough.", "The change that spin–orbit coupling makes to the gap is from HSE06 made self-consistent with it.", "In our tests on 16 gaps under 4 eV, HSE06 with the coupling was 0.2 eV narrower than measured on average, and it can be 1 eV narrower in an ionic crystal.", "Coordinates of k are in the reciprocal axes of the conventional cell."], "values": {"band_gap_eV": 1.48, "gap_type": "indirect", "valence_top_at": "near k = (0.02, 0.15, −0.45)", "conduction_bottom_at": "near k = (0, 0.37, −0.1)", "least_direct_gap_eV": 1.58, "least_direct_gap_at": "near k = (0, 0.25, −0.08)", "band_gap_with_spin_orbit_eV": 1.42, "least_direct_gap_with_spin_orbit_eV": 1.49}, "structure": {"cell": {"a": 7.898, "b": 11.54, "c": 12.559, "alpha": 90.37, "beta": 108.2, "gamma": 90.02}, "sites": [["Sb", "2i", 0.0493, 0.0288, 0.3581], ["Sb", "2i", 0.1053, 0.171, 0.9699], ["Sb", "2i", 0.1381, 0.6721, 0.5292], ["Sb", "2i", 0.1985, 0.5413, 0.1464], ["Sb", "2i", 0.3139, 0.4683, 0.8601], ["Sb", "2i", 0.3562, 0.3255, 0.4668], ["Sb", "2i", 0.3852, 0.8298, 0.0282], ["Sb", "2i", 0.4452, 0.9642, 0.6465], ["Se", "2i", 0.0241, 0.306, 0.7915], ["Se", "2i", 0.0596, 0.4459, 0.3689], ["Se", "2i", 0.098, 0.6306, 0.9469], ["Se", "2i", 0.2277, 0.8086, 0.7103], ["Se", "2i", 0.2669, 0.1867, 0.2876], ["Se", "2i", 0.3109, 0.0521, 0.8715], ["Se", "2i", 0.3503, 0.8682, 0.4486], ["Se", "2i", 0.4382, 0.5566, 0.6272], ["Se", "2i", 0.4806, 0.6962, 0.2111], ["S", "2i", 0.1478, 0.1194, 0.5452], ["S", "2i", 0.1834, 0.9383, 0.1169], ["S", "2i", 0.3996, 0.382, 0.0477]], "relaxed_in": "r²SCAN+rVV10", "starting_structure": "an ordered model of a disordered alloy, made by putting other elements into a structure from the Materials Project or the Crystallography Open Database and relaxing it with the learned potential PET-OMat"}, "ground_state": {"method": "r²SCAN+rVV10", "program": "dft", "energy_above_hull_meV_per_atom": 3, "band_gap_eV": 1.15, "band_gap_with_spin_orbit_eV": 1.1, "magnetic_order": "none"}, "notes_on_the_results": {"notes": ["At their nearest, the two edges' k-points lie 0.22 Å⁻¹ apart."]}, "run_times": {"this_property": ["HSE06 single point with band energies, 2 runs (40 atoms): 62 s (4 k-points, bands at 3 k-points) and 2.2 min (6 k-points, bands at 9 k-points) on 32 vCPUs (AMD EPYC).", "HSE06+SOC single point with band energies (40 atoms, 4 k-points, bands at 3 k-points): 36 min on 16 vCPUs (Intel Xeon).", "Together these used 11 vCPU-hours."]}}